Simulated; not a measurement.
{"series": "H2* → 2 H* on CoSi₂(111)", "what_changes": "the layer that covers the face", "about": "These values are gathered from the members' own records, and the series may have further members that aren't given here. A pair of members is compared in the methods that have both. The methods disagree on it if two put it in opposite orders, each by more than any stated margin, and it's otherwise too close to tell if one is within that margin. Signs are counted likewise. A percentage is null where the mean size is within the margin. Agreement between methods doesn't show that they're right.", "quantities": [{"quantity": "the top above the free molecule, in eV", "methods_and_checks": ["Plane-wave PAW DFT. rev-vdW-DF2 made the structures and vibrations, from starts that learned potentials proposed, and r²SCAN+rVV10, optB88-vdW and RPBE are single points on those structures. optB88-vdW is close kin to rev-vdW-DF2, so their agreement shows little. RPBE has no dispersion, so it binds large fragments too weakly, to the slab and to each other. A star marks what is adsorbed. Energies are electronic, with no zero-point energy unless they say so. PET-MAD ran with D3 dispersion. A covered cell keeps its whole layer, and no barrier to getting through that is counted. Against 15 barriers of small molecules on Ru, Rh, Ir and NiAl, derived from measurements (three are those of functionals that match molecular beams, one of them RPBE), the mean absolute error was 0.41 eV (46% of the mean size) in rev-vdW-DF2, 0.50 (55%) in r²SCAN+rVV10, 0.35 (39%) in optB88-vdW and 0.16 (18%) in RPBE. On average rev-vdW-DF2 put the 7 from the gas 0.56 eV (77%) too low, the 5 splittings on the surface 0.29 eV (31%) too low and the 3 recombinations 0.28 eV (22%) too high. In rev-vdW-DF2, 29 differences between them of over 0.2 eV (0.87 on average) were 58% off, and 86% had the right sign. So rev-vdW-DF2 missed our pass mark (0.2 eV and 25%, with differences under 50% off and 85% right in sign). RPBE met it. Trends between faces are barely tested. No measured case had a halogen, a precursor or a large ligand, or was on Mo or a silicide. That check is of clean faces. Among spectators only two values were checked, water's binding among O on Ru and CO's barrier to burning among O on Rh (with 0.44 of a layer, against the measured 0.5), and the mean absolute error was 0.18 eV (20% of the mean size) in rev-vdW-DF2, 0.33 (37%) in r²SCAN+rVV10, 0.18 (21%) in optB88-vdW and 0.27 (30%) in RPBE. These are too few for a pass."], "members": [{"member": "none", "note": "The saddle's mode hardly changes the reacting H–H distance, so it's mainly another motion, such as a turn, a slide or an approach to the slab.", "rev-vdW-DF2": 0.51, "r²SCAN+rVV10": 0.36, "optB88-vdW": 0.55, "RPBE": 0.67}, {"member": "Co(Cp)*, 3 in the cell, or 2.0 a nm² (Cp is cyclopentadienyl, C5H5)", "note": "Its own record lists doubts.", "rev-vdW-DF2": 0.9, "r²SCAN+rVV10": 0.85, "optB88-vdW": 0.95, "RPBE": 1.13}, {"member": "Cl*, 9 in the cell, or 8.1 a nm²", "note": "The reactants are still whole on both sides of this saddle, so it only changes how they're bound. Its own record lists doubts.", "rev-vdW-DF2": 1.0, "r²SCAN+rVV10": 1.02, "optB88-vdW": 0.99, "RPBE": 1.38}, {"member": "Cl*, 11 in the cell, or 9.9 a nm²", "note": "The reactants are still whole on both sides of this saddle, so it only changes how they're bound. Its own record lists doubts. ", "r²SCAN+rVV10": 1.08, "optB88-vdW": 0.66, "RPBE": 1.22}, {"member": "H*, 12 in the cell, or 10.8 a nm²", "rev-vdW-DF2": 0.87, "r²SCAN+rVV10": 0.75, "optB88-vdW": 0.95, "RPBE": 1.06}, {"member": "Si*, 15 in the cell, or 13.5 a nm²", "note": "Its own record lists doubts.", "rev-vdW-DF2": 0.6, "r²SCAN+rVV10": 0.51, "optB88-vdW": 0.68, "RPBE": 0.81}, {"member": "Si*, 18 in the cell, or 16.1 a nm²", "note": "Its own record lists doubts.", "rev-vdW-DF2": 0.71, "r²SCAN+rVV10": 0.59, "optB88-vdW": 0.77, "RPBE": 0.9}]}]}